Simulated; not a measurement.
{"film": "amorphous InGaZnO₄ of low density (5.53 g/cm³)", "defect": "one added H", "series": "Added H atoms in amorphous InGaZnO₄ of low density (5.53 g/cm³), from site to site", "method": "Plane-wave PAW DFT in our DFT code, at the one k-point (¼, ¼, ¼) and at the film's own fixed lattice. r²SCAN found the structures, with the middle of a smooth cutoff at 330 eV in the searches and then at 540 eV. HSE06, DD-PBE0 and HISS are single points at those structures, at 510 eV. DD-PBE0 has 1/ε∞ = 0.292 of exact exchange, by the film's calculated ε∞, and HISS is a double range-separated hybrid. An even number of electrons was relaxed without spin, and then tested for a lower magnetic state in r²SCAN, but in the hybrids only at saddles with a narrow gap. \"HSE06, relaxed\" is no single point, but has each structure converged again in HSE06. At each charge DFT relaxed starting structures about the site, and for a full shell that stayed there a learned potential proposed more. The lowest form at the site was taken, which needn't be the lowest in the cell. Where hops were searched, it then settled, step by step, into any lower minimum that it reaches with its electrons kept, either over less than 0.2 eV or, if that minimum is no hop away, by a way no higher than its lowest hop. Values are for the settled form unless they say otherwise. H was searched throughout one sphere, of radius 3.5 Å about an O, so its forms lie at different places. At +1 it's a hydroxyl. At −1 it was searched as H⁻ on metal, and separately as a hydroxyl beside two electrons that metals trap within 4.2 Å of the H, and a level takes the lower of those in each method unless it says otherwise. That second search mostly began by drawing two metals together as the O between them made way. It had no learned potential, hops or settling, so how fast its form arises is unknown, and charge 0 wasn't started from it. A hop moves an O or H by over 1.5 Å to another site, or changes what an H is bonded to. It keeps any trapped electrons at every minimum and saddle on its way, and in r²SCAN has a barrier back of at least 0.15 eV. Its barrier is r²SCAN's highest saddle over the start, with no zero-point energy or correction for images. Where it has several, those within 0.1 eV of that one were tested too, and some lower ones, as where its prefactor is large. Its rate adds the waiting time over any of them that lengthens the wait by a quarter or more in some method. An untested one may still be the slowest. A rate is along that one way, and counts no time in any minimum but the start. A hop's end may fall further. A single hop may be undone, so these aren't the activation energies of diffusion. Climbing-image nudged elastic bands (NEBs) ran towards the likeliest neighbouring minima. A saddle was sought at each hump, and any that converged was relaxed down both sides, until saddles, or NEBs with no hump, joined the two ends, or a few rounds had run. The lowest hops found are given, with each sort of end in turn. Rates are from harmonic transition-state theory with quantum modes and no thermal expansion, times Skodje and Truhlar's tunnelling factor for a parabolic barrier. A prefactor is one saddle's rate divided by exp(−barrier/kT), so it includes the zero-point energy, which the barrier leaves out. Every method's rate has r²SCAN's prefactor, in which any other mode within 15 cm⁻¹ of zero counts as 15. The modes are the whole cell's, at the lower cutoff. Structures and charges are r²SCAN's. In, Ga and Zn count as bonded to O within 2.65, 2.35 and 2.5 Å, and to H within 2.45, 2.2 and 2.25. A bond to O is broken or made if it passes that by 0.15 Å on both sides. Coordinates are in Å from the O, the vacant site, the H or the middle of two H.", "film's_making": "The film is modelled by 8 cubic, periodic and stoichiometric cells of 168 atoms, with no surface and no hydrogen of their own. A learned potential cooled each from a melt, at 10 K/ps from 1,900 to 700 K, in a swollen box that it then released, which left it less dense, with wider voids. r²SCAN relaxed the cells to zero pressure, though a cube keeps a shear stress of about 1 GPa, and aged them: it put a vacancy (neutral, and +2) or a proton at each O, or a hydride beside each metal atom, relaxed, undid that and relaxed again, and kept any form that was over 0.04 eV lower with no O–O or metal–metal bond. A wider search can still find lower ones. A sputtered or ALD film isn't made so, and its structure may differ.", "known_errors": "At 34 sites r²SCAN's search was repeated with twice the effort and another seed. Of their 50 lowest barriers, 37 stayed within 0.05 eV. The rest moved by a median of 24%, and three several-fold, mostly as the defect began in another form. At the full cutoff and with opposite finite differences, 12 hops' r²SCAN prefactors moved by 0.08 of a decade (root mean square; 20%), but the harmonic approximation itself wasn't tested. Converged again in cells eight times as large, in r²SCAN at the lower cutoff, 61 barriers moved by 0.10 eV (root mean square; 12% of their mean), and most where the defect rearranges the film widely. Nine more had saddles whose filled level lay over r²SCAN's conduction edge or within 0.3 eV of it, and at least four of those ionised. Even with their electrons kept at the defect, the nine fell by 25% on average (17% in HSE06 at those structures), and two by over 75%. At the same structures, 31 r²SCAN barriers differed in VASP by 0.05 eV (root mean square; 6%). Against the RPA at the same structures, 36 barriers of defects with H were on average 12% lower in r²SCAN, and 7 to 8% in HSE06 and DD-PBE0, while HISS's scattered by 12%. For 24 of bare vacancies, the root mean square difference was 5% in HSE06 and DD-PBE0, 10% in r²SCAN and 14% in HISS. ", "lab_check": "We found no measurement of single hops in a film, or of H⁻'s, so only H⁺'s long-range diffusion was tested. For H⁺ in crystalline In₂O₃, HSE06's diffusivity at 450 °C was 6 times the measured one, within our bar of 30 times, but its activation energy was 44% (0.21 eV) too high, which misses our bar of 25%. In amorphous InGaZnO₄, HSE06's diffusivity (a geometric mean of eight cells) was off from four measured ones by a factor of 12 (from the logarithms' root mean square), within the bar of 30, being about 12 times too low at 100 °C and 19 times too high at 400. Its activation energy was 54% (0.44 eV) over the slope through those four, which misses the bar of 25%, and the other methods' were 46 to 68% over. The search was widened after the first comparison, in which HSE06 had a factor of 14 and 61%. The four are from one study, by way of a later paper's figure, of films rich in H whose ratio we took to be 1:1:1, and don't lie on one line: deuterium's slope up to 200 °C is 0.89 eV, and H's from 300 °C is 1.29. In crystalline ZnO, where we set no bar as measured slopes disagree, HSE06's diffusivity at 300 °C was about 85 times two measured ones, which traps may lower. Models of films' anneals and transistors' drift that were built on like calculations have missed their tests against measurements.", "cell": {"atoms": "In24 Ga24 Zn24 O96", "side_Å": 13.09, "film's_density_g/cm³": 5.53}, "site": "cell 5, site 99, an O that was chosen at random, apart from its cell's others", "charges": [{"charge": "+1", "start": {"hydrogen_is": "a hydroxyl", "hydrogen": [{"nearest_O_Å": 0.964, "next_O_Å": 2.5, "between_those_O_Å": 2.69, "nearest_O's_metals": "In at 2.15 Å (6 O), In at 2.19 Å (6 O), In at 2.48 Å (6 O)", "Bader_charge_e": 0.57}]}, "search": "14 relaxations at neighbouring places, 29 NEBs and 39 saddles", "hops": [{"hop": "the proton moves to another O", "saddles_on_the_way": 1, "H_moves_Å": [2.32], "film's_change": {"furthest_move": "O by 0.33 Å"}, "saddle": {"its_unstable_mode_moves_most": "H", "hydrogen": [{"nearest_O_Å": 1.175, "next_O_Å": 1.25, "between_those_O_Å": 2.4, "nearest_O's_metals": "In at 2.14 Å (6 O), In at 2.21 Å (6 O), In at 2.33 Å (6 O)", "Bader_charge_e": 0.62}], "atoms_within_3.5_Å_of_the_moving_H_xyz": "H 0.00 0.00 0.00; O -1.06 -0.50 -0.01; O 1.24 0.14 0.08; In -0.56 -1.09 1.98; In -0.12 -2.36 -1.05; In 1.66 0.24 -1.98; O -0.06 -0.80 -2.68; Ga 2.42 -0.14 1.48; O 0.09 -2.89 0.96; O 1.44 -0.95 2.83; Zn -1.68 0.33 -2.89; In -3.19 -1.10 -0.15; O 2.20 -1.95 -1.66; O 0.40 2.54 2.20; O 1.69 2.30 -1.98", "imaginary_wavenumber_cm⁻¹": 827}, "end": {"hydrogen_is": "a hydroxyl", "hydrogen": [{"nearest_O_Å": 0.974, "next_O_Å": 2.18, "between_those_O_Å": 3.02, "nearest_O's_metals": "Ga at 1.90 Å (4 O), In at 2.20 Å (5 O)", "Bader_charge_e": 0.61}]}, "end_over_the_start_eV": {"r²SCAN": -0.02, "HSE06": -0.04, "DD-PBE0": -0.03, "HISS": 0.02, "HSE06, relaxed": -0.04}, "barrier_eV": {"r²SCAN": 0.37, "HSE06": 0.39, "DD-PBE0": 0.41, "HISS": 0.49, "HSE06, relaxed": 0.38}, "barrier's_range_across_methods": {"eV": 0.12, "percent_of_their_mean": 29}, "zero-point_change_eV": -0.14, "rates": {"100 °C": {"prefactor_THz": 830.0, "log10_of_the_rate_per_second": {"r²SCAN": 9.9, "HSE06": 9.7, "DD-PBE0": 9.3, "HISS": 8.3, "HSE06, relaxed": 9.7}, "range_in_decades": 1.6, "H's_rate_over_D's": 4.6}, "250 °C": {"prefactor_THz": 220.0, "log10_of_the_rate_per_second": {"r²SCAN": 10.7, "HSE06": 10.6, "DD-PBE0": 10.4, "HISS": 9.6, "HSE06, relaxed": 10.6}, "range_in_decades": 1.1, "H's_rate_over_D's": 3.1}, "400 °C": {"prefactor_THz": 110.0, "log10_of_the_rate_per_second": {"r²SCAN": 11.2, "HSE06": 11.2, "DD-PBE0": 11.0, "HISS": 10.4, "HSE06, relaxed": 11.2}, "range_in_decades": 0.9, "H's_rate_over_D's": 2.5}}}, {"hop": "the proton moves to another O", "saddles_on_the_way": 1, "H_moves_Å": [2.45], "film's_change": {"furthest_move": "In by 0.38 Å"}, "saddle": {"its_unstable_mode_moves_most": "H", "hydrogen": [{"nearest_O_Å": 1.156, "next_O_Å": 1.32, "between_those_O_Å": 2.46, "nearest_O's_metals": "Ga at 1.83 Å (4 O), Zn at 1.92 Å (4 O)", "Bader_charge_e": 0.61}], "atoms_within_3.5_Å_of_the_moving_H_xyz": "H 0.00 0.00 0.00; O -0.29 0.87 -0.71; O 0.13 -1.16 0.62; Zn -0.31 -0.45 -2.11; Ga -1.79 1.52 0.11; In -1.86 -1.86 0.67; O 1.41 -1.51 -1.87; O -2.58 0.19 1.07; O -1.79 -1.57 -1.53; O 2.77 -0.60 1.16; In 1.17 -1.43 2.45; In 3.02 -0.46 -0.92; In 1.21 -3.03 -0.28; O -1.06 3.03 0.96", "imaginary_wavenumber_cm⁻¹": 630}, "end": {"hydrogen_is": "a hydroxyl", "hydrogen": [{"nearest_O_Å": 0.972, "next_O_Å": 2.5, "between_those_O_Å": 2.76, "nearest_O's_metals": "Ga at 1.94 Å (4 O), Zn at 2.00 Å (4 O)", "Bader_charge_e": 0.58}]}, "end_over_the_start_eV": {"r²SCAN": 0.73, "HSE06": 0.71, "DD-PBE0": 0.72, "HISS": 0.78, "HSE06, relaxed": 0.7}, "barrier_eV": {"r²SCAN": 1.04, "HSE06": 1.03, "DD-PBE0": 1.06, "HISS": 1.19, "HSE06, relaxed": 1.02}, "barrier's_range_across_methods": {"eV": 0.16, "percent_of_their_mean": 15}, "zero-point_change_eV": -0.1, "rates": {"100 °C": {"prefactor_THz": 94.0, "log10_of_the_rate_per_second": {"r²SCAN": -0.1, "HSE06": 0.1, "DD-PBE0": -0.4, "HISS": -2.0, "HSE06, relaxed": 0.2}, "range_in_decades": 2.2, "H's_rate_over_D's": 3.6}, "250 °C": {"prefactor_THz": 34.0, "log10_of_the_rate_per_second": {"r²SCAN": 3.5, "HSE06": 3.6, "DD-PBE0": 3.3, "HISS": 2.1, "HSE06, relaxed": 3.7}, "range_in_decades": 1.6, "H's_rate_over_D's": 2.6}, "400 °C": {"prefactor_THz": 20.0, "log10_of_the_rate_per_second": {"r²SCAN": 5.5, "HSE06": 5.6, "DD-PBE0": 5.3, "HISS": 4.4, "HSE06, relaxed": 5.6}, "range_in_decades": 1.2, "H's_rate_over_D's": 2.2}}}, {"hop": "the proton moves to another O", "saddles_on_the_way": 1, "H_moves_Å": [3.04], "film's_change": {"furthest_move": "O by 0.45 Å", "bonds_broken": "1 In–O"}, "saddle": {"its_unstable_mode_moves_most": "H", "hydrogen": [{"nearest_O_Å": 1.169, "next_O_Å": 1.36, "between_those_O_Å": 2.43, "nearest_O's_metals": "Ga at 1.87 Å (4 O), In at 2.13 Å (6 O)", "Bader_charge_e": 0.59}], "atoms_within_3.5_Å_of_the_moving_H_xyz": "H 0.00 0.00 0.00; O 0.37 -0.11 1.10; O 0.12 -0.43 -1.29; In 1.59 -1.37 -0.11; Ga 1.42 1.26 1.81; O -2.38 0.37 1.23; In -1.61 -1.47 -1.76; O -1.24 -2.58 0.14; In -1.76 -1.50 1.97; O -2.48 0.54 -1.72; O 2.17 2.26 0.47; Zn 0.78 3.14 -0.44; O -0.03 2.24 2.47; Ga -1.71 1.41 2.61; O 3.11 -0.53 -1.41", "imaginary_wavenumber_cm⁻¹": 1098}, "end": {"hydrogen_is": "a hydroxyl", "hydrogen": [{"nearest_O_Å": 0.987, "next_O_Å": 1.75, "between_those_O_Å": 2.63, "nearest_O's_metals": "Ga at 1.89 Å (4 O), In at 2.09 Å (6 O)", "Bader_charge_e": 0.62}]}, "end_over_the_start_eV": {"r²SCAN": 0.12, "HSE06": 0.06, "DD-PBE0": 0.06, "HISS": 0.05, "HSE06, relaxed": 0.06}, "barrier_eV": {"r²SCAN": 1.14, "HSE06": 1.11, "DD-PBE0": 1.14, "HISS": 1.22, "HSE06, relaxed": 1.1}, "barrier's_range_across_methods": {"eV": 0.12, "percent_of_their_mean": 10}, "zero-point_change_eV": -0.09, "rates": {"100 °C": {"prefactor_THz": 340.0, "log10_of_the_rate_per_second": {"r²SCAN": -0.8, "HSE06": -0.4, "DD-PBE0": -0.8, "HISS": -1.9, "HSE06, relaxed": -0.3}, "range_in_decades": 1.6, "H's_rate_over_D's": 5.3}, "250 °C": {"prefactor_THz": 93.0, "log10_of_the_rate_per_second": {"r²SCAN": 3.0, "HSE06": 3.3, "DD-PBE0": 3.0, "HISS": 2.2, "HSE06, relaxed": 3.4}, "range_in_decades": 1.1, "H's_rate_over_D's": 3.1}, "400 °C": {"prefactor_THz": 49.0, "log10_of_the_rate_per_second": {"r²SCAN": 5.2, "HSE06": 5.4, "DD-PBE0": 5.2, "HISS": 4.6, "HSE06, relaxed": 5.5}, "range_in_decades": 0.9, "H's_rate_over_D's": 2.5}}}]}, {"charge": "−1", "start": {"hydrogen_is": "H on metal", "hydrogen": [{"nearest_O_Å": 2.347, "its_metals": "Ga at 1.61 Å (4 O), Zn at 1.71 Å (4 O)", "Bader_charge_e": -0.44}]}, "search": "22 relaxations at neighbouring places, 14 NEBs and 21 saddles", "ionising": "It can give electrons to the conduction band, as it becomes a hydroxyl. In r²SCAN the lowest such way found has its top 1.27 eV over the start. That is only an upper bound, and has no rate, since the band lies well over its true edge at this k-point.", "hops": [{"hop": "H moves among the metals", "saddles_on_the_way": 2, "at_the_highest": "a rearrangement on the way", "H_moves_Å": [4.7], "film's_change": {"furthest_move": "Zn by 2.43 Å", "move_over_0.5_Å": "1 Zn, 1 In, 1 Ga and 3 O", "bonds_broken": "2 In–O, 1 Ga–O and 2 Zn–O", "bonds_made": "3 In–O, 1 Ga–O and 1 Zn–O"}, "saddle": {"its_unstable_mode_moves_most": "H", "hydrogen": [{"nearest_O_Å": 2.568, "its_metals": "Zn at 1.59 Å (4 O)", "Bader_charge_e": -0.41}], "atoms_within_3.5_Å_of_the_moving_H_xyz": "H 0.00 0.00 0.00; Zn 1.04 1.10 -0.48; Ga -0.98 -0.46 2.13; O -1.85 -1.53 0.90; O -0.59 1.49 -2.12; O 0.67 0.33 2.56; Ga 2.01 -0.65 1.68; O 1.01 -2.16 1.28; O 2.72 0.40 0.34; O 0.68 2.86 0.54; O -2.83 0.92 -0.40; Ga -2.85 -0.94 -0.53; O -1.82 -1.38 -2.05; Ga -1.17 -0.01 -3.08; O -2.10 0.99 2.60", "imaginary_wavenumber_cm⁻¹": 144}, "end": {"hydrogen_is": "H on metal", "hydrogen": [{"nearest_O_Å": 2.514, "its_metals": "Zn at 1.68 Å (3 O), Zn at 1.74 Å (4 O), In at 2.30 Å (4 O)", "Bader_charge_e": -0.47}]}, "end_over_the_start_eV": {"r²SCAN": -0.53, "HSE06": -0.62, "DD-PBE0": -0.67, "HISS": -0.83, "HSE06, relaxed": -0.62}, "barrier_eV": {"r²SCAN": 0.52, "HSE06": 0.49, "DD-PBE0": 0.47, "HISS": 0.44, "HSE06, relaxed": 0.49}, "barrier's_range_across_methods": {"eV": 0.07, "percent_of_their_mean": 15}, "zero-point_change_eV": -0.04, "rates": {"100 °C": {"prefactor_THz": 48.0, "log10_of_the_rate_per_second": {"r²SCAN": 6.7, "HSE06": 7.1, "DD-PBE0": 7.3, "HISS": 7.7, "HSE06, relaxed": 7.0}, "range_in_decades": 1.0, "H's_rate_over_D's": 1.5}, "250 °C": {"prefactor_THz": 39.0, "log10_of_the_rate_per_second": {"r²SCAN": 8.6, "HSE06": 8.9, "DD-PBE0": 9.0, "HISS": 9.3, "HSE06, relaxed": 8.8}, "range_in_decades": 0.7, "H's_rate_over_D's": 1.3}, "400 °C": {"prefactor_THz": 35.0, "log10_of_the_rate_per_second": {"r²SCAN": 9.7, "HSE06": 9.9, "DD-PBE0": 10.0, "HISS": 10.2, "HSE06, relaxed": 9.8}, "range_in_decades": 0.6, "H's_rate_over_D's": 1.2}}}, {"hop": "H moves among the metals", "saddles_on_the_way": 2, "at_the_highest": "a rearrangement on the way", "H_moves_Å": [1.74], "film's_change": {"furthest_move": "Zn by 1.76 Å", "move_over_0.5_Å": "4 Zn, 2 Ga, 1 In and 6 O", "bonds_broken": "2 In–O, 1 Ga–O and 7 Zn–O", "bonds_made": "3 In–O, 1 Ga–O and 5 Zn–O"}, "saddle": {"its_unstable_mode_moves_most": "Zn", "hydrogen": [{"nearest_O_Å": 2.65, "its_metals": "Zn at 1.57 Å (4 O)", "Bader_charge_e": -0.39}], "moving_O's_metals": "Ga at 1.84 Å (4 O), Zn at 1.91 Å (4 O), Zn at 2.03 Å (4 O)", "atoms_within_3.5_Å_of_the_moving_O_xyz": "O 0.00 0.00 0.00; Ga -1.15 0.32 -1.40; Zn 0.42 -1.86 -0.17; Zn 0.19 0.90 1.81; Zn 1.77 1.34 -1.51; O 1.47 2.12 1.04; O 0.00 1.24 -2.57; O 0.38 -0.63 2.95; O -2.08 -1.21 -1.86; O -2.57 1.41 -0.88; O 0.67 -2.19 -2.14; O -0.62 -3.05 1.16; O 1.99 -2.65 0.79", "imaginary_wavenumber_cm⁻¹": 46}, "end": {"hydrogen_is": "H on metal", "hydrogen": [{"nearest_O_Å": 2.721, "its_metals": "Zn at 1.61 Å (3 O), In at 2.33 Å (5 O)", "Bader_charge_e": -0.43}]}, "end_over_the_start_eV": {"r²SCAN": 0.34, "HSE06": 0.31, "DD-PBE0": 0.32, "HISS": 0.29}, "barrier_eV": {"r²SCAN": 0.52, "HSE06": 0.52, "DD-PBE0": 0.54, "HISS": 0.59, "HSE06, relaxed": 0.53}, "barrier's_range_across_methods": {"eV": 0.07, "percent_of_their_mean": 12}, "zero-point_change_eV": -0.08, "other_saddles_that_slow_it": [{"over_r²SCAN's_highest_eV": {"r²SCAN": -0.01, "HSE06": -0.03, "DD-PBE0": -0.06, "HISS": -0.14}, "imaginary_wavenumber_cm⁻¹": 144, "zero-point_change_eV": -0.04, "prefactor_THz": {"100 °C": 48.0, "250 °C": 39.0, "400 °C": 35.0}}], "rates": {"100 °C": {"prefactor_THz": 500.0, "log10_of_the_rate_per_second": {"r²SCAN": 6.7, "HSE06": 7.0, "DD-PBE0": 7.0, "HISS": 6.7, "HSE06, relaxed": 6.9}, "range_in_decades": 0.4, "H's_rate_over_D's": 1.4}, "250 °C": {"prefactor_THz": 360.0, "log10_of_the_rate_per_second": {"r²SCAN": 8.6, "HSE06": 8.8, "DD-PBE0": 8.9, "HISS": 8.8, "HSE06, relaxed": 8.7}, "range_in_decades": 0.3, "H's_rate_over_D's": 1.3}, "400 °C": {"prefactor_THz": 310.0, "log10_of_the_rate_per_second": {"r²SCAN": 9.6, "HSE06": 9.8, "DD-PBE0": 9.9, "HISS": 9.9, "HSE06, relaxed": 9.8}, "range_in_decades": 0.2, "H's_rate_over_D's": 1.2}}, "notes": ["At the end, relaxing in HSE06 led to another structure, with a move of 0.6 Å, so that has no value.", "Its rates, and H's over D's (in r²SCAN), count the other saddle given too, while the barrier and the prefactor beside them are those of r²SCAN's highest alone. A height over it is from single points at both saddles, as the search left them, with spin tested only at a narrow gap. Relaxed HSE06 takes HSE06's."]}]}], "note_on_the_runs": "A run of rough relaxations has up to four, with the time of all and the steps of the longest.", "run_times": ["rough r²SCAN relaxations of a search, in our DFT code, 10 runs (169 atoms): 134 to 758 s each on 8 vCPUs (AMD EPYC, Intel Xeon).", "rough r²SCAN bands, with their saddles and descents, in our DFT code, 43 runs (169 atoms): 276 to 2,212 s each on 8 vCPUs (AMD EPYC, Intel Xeon).", "r²SCAN saddle search and single point, in our DFT code, 6 runs (169 atoms): 319 to 894 s each on 8 vCPUs (AMD EPYC, Intel Xeon).", "single points in HSE06, DD-PBE0, HISS, with the search for lower states, in our DFT code, 10 runs (169 atoms): 39 to 83 s each on one H200.", "HSE06 saddle search and single point, in our DFT code, 5 runs (169 atoms): 28 to 31 s each on one H200.", "r²SCAN relaxation and single point, in our DFT code, 5 runs (169 atoms): 269 to 348 s each on 8 vCPUs (AMD EPYC).", "HSE06 relaxation and single point, in our DFT code, 5 runs (169 atoms): 21 to 30 s each on one H200.", "the whole cell's rough r²SCAN force constants, by finite differences, in our DFT code, 6 runs (169 atoms): 169 to 192 s each on one H200.", "the whole cell's rough r²SCAN force constants, by finite differences, in our DFT code (169 atoms): 206 s on one H100.", "single points in r²SCAN, HSE06, DD-PBE0, HISS, with the search for lower states, in our DFT code, 2 runs (169 atoms): 51 to 69 s each on one H100."]}